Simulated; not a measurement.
{"formula": "Ca2MnAlO6", "space_group": "P2_1/c", "property": "plasma frequency and Fermi velocity", "method": {"name": "r²SCAN+U (U = 1.7 eV on Mn)", "program": "The DFT code and BoltzTraP2 26.3.1", "known_error": "In our tests on 28 metals, its plasma frequencies missed the measured ones by 13% in the median and were mostly too high, most of all in the magnets Fe and FeSn, at 1.7 and 2.6 times the measured."}, "notes": ["BoltzTraP2 interpolated the bands from 2072 irreducible k-points. The sums over the Fermi surface are at 300 K, without spin–orbit coupling. The plasma frequency is Drude's, unscreened. All electrons are taken to have one mean free path λ, which isn't calculated. Correlations that make electrons heavier are left out.", "These figures depend on the U, and this method can leave a real Mott insulator metallic.", "These are the figures of the magnetic order that is given, and can change much with that order.", "The remaining notes are on the crystal's structure and ground state.", "r²SCAN+U can choose the wrong magnetic order, or give one to a crystal that really has none."], "caution": "The crystal's structure or ground state is in some doubt; see the notes after the results.", "values": {"plasma_frequency_eV": 2.04, "rms_fermi_velocity_1e5_m_per_s": 2.37, "resistivity_times_mean_free_path_1e-16_ohm_m2": 29.4, "lowest_plasma_frequency_eV": 2.01, "highest_plasma_frequency_eV": 2.08, "resistivity_times_mean_free_path_along_best_axis_1e-16_ohm_m2": 27.9, "resistivity_times_mean_free_path_along_worst_axis_1e-16_ohm_m2": 30.7, "spin_polarisation_of_current_percent": -100}, "structure": {"cell": {"a": 5.263, "b": 5.261, "c": 9.117, "beta": 125.25}, "sites": [["Ca", "4e", 0.2528, 0.017, 0.7501], ["Mn", "2a", 0, 0, 0], ["Al", "2d", 0.5, 0, 0.5], ["O", "4e", 0.2045, 0.0053, 0.25], ["O", "4e", 0.2488, 0.7259, 0.0233], ["O", "4e", 0.2977, 0.226, 0.0234]], "relaxed_in": "r²SCAN+U (U = 1.7 eV on Mn)", "starting_structure": "a calculated one from the Alexandria database"}, "ground_state": {"method": "r²SCAN+U", "program": "dft", "energy_above_hull_meV_per_atom": 60, "magnetic_order": "ferromagnetic"}, "notes_on_the_results": {"notes": ["The plasma frequency is 2.08 eV along b, 2.02 along a and 2.01 normal to the ab plane, with a root mean square of 2.04.", "The resistivity times λ is 27.9 × 10⁻¹⁶ Ω m² along b, 29.6 at 3° from a and 30.7 at 3° from the normal to the ab plane, with a harmonic mean of 29.4.", "The mean plasma frequency is 0.01 eV for the majority spin and 2.04 eV for the minority spin, which add in squares. In these sums the two spins have 0.00 and 0.29 states per eV and atom. With one relaxation time, the current's spin polarisation is 100%, in favour of the minority spin.", "The remaining notes are on the crystal's structure and ground state.", "The crystal comes out as a metal with its U, which suits insulators: a U favours moments, and an order of charges or orbitals that would open a gap can be missed."]}, "run_times": {"this_property": ["r²SCAN+U single point with band energies, 12 runs (20 atoms, 480 k-points, spin-polarised): from 37 s (bands at 414 k-points) to 72 s (bands at 320 k-points) on 16 vCPUs (AMD EPYC), summing to 11 min.", "BoltzTraP2, band interpolation and Boltzmann transport, 4 runs (20 atoms): from 4 s (17 bands, 104 irreducible k-points) to 25 s (18 bands, 2,072 irreducible k-points) on 4 vCPUs (AMD EPYC), summing to 39 s.", "Together these used 2.9 vCPU-hours."]}}